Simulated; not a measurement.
{"formula": "PbCO3", "space_group": "Pnma", "property": "relaxed structure and ground state", "method": {"name": "PBE", "program": "VASP 6.6.1", "in_general": "The crystal is relaxed with density functional theory in VASP, a plane-wave PAW code, using PBE, a GGA functional, with spin. DFT starts from a learned potential's guess (PET-MAD or PET-OMat) where that lies near the starting structure, and from the starting structure too where the guess goes far. A few collinear magnetic orders are tried wherever a moment survives, and the relaxation keeps the starting symmetry unless such an order lowers it. All this is at 0 K, for perfectly ordered crystals, without zero-point energy, spin–orbit coupling, a Hubbard U or long-range dispersion forces. VASP gives the energies, forces and stresses, and our own optimiser moves the atoms and the cell, with the stress corrected for the finite cutoff.", "caveats": ["Spin–orbit coupling, which is left out, may narrow this gap. In our tests on 186 insulators with lead, pooled over methods from PBE and r²SCAN to hybrids and G₀W₀, it took 0.3 eV off the gap in the median, and up to 1.4."]}, "values": {"volume_Å3_per_atom": 14.13, "density_g_per_cm3": 6.28, "formation_energy_eV_per_atom": -1.391, "band_gap_eV": 3.35, "least_direct_gap_eV": 3.35, "magnetic_order": "none"}, "structure": {"cell": {"a": 6.311, "b": 5.233, "c": 8.56}, "sites": [["Pb", "4c", 0.2486, 0.25, 0.0827], ["C", "4c", 0.0851, 0.25, 0.7374], ["O", "4c", 0.0931, 0.25, 0.5856], ["O", "8d", 0.0875, 0.0352, 0.8133]], "relaxed_in": "PBE", "starting_structure": "a measured one from the Crystallography Open Database", "before_relaxation": {"space_group": "Pnma", "cell": {"a": 6.141, "b": 5.179, "c": 8.492}, "sites": [["Pb", "4c", 0.2456, 0.25, 0.083], ["C", "4c", 0.0872, 0.25, 0.7378], ["O", "4c", 0.0965, 0.25, 0.587], ["O", "8d", 0.0889, 0.0356, 0.814]]}}, "measured": ["Measured at an unlisted temperature: a = 6.141 Å, b = 5.179 Å and c = 8.492 Å (Chevrier et al., Zeitschrift für Kristallographie, 1992; COD 9008411). The relaxed volume is 4.7% larger. In the measured cell, the relaxed fractional coordinates put every atom within 0.03 Å of its measured place."], "notes_on_the_results": {"notes": ["Relaxed PbCO₃: space group Pnma, 20 atoms in the primitive cell, 14.13 Å³ per atom, 6.28 g/cm³", "Neighbours: Pb has 9 O at 2.61 to 2.80 Å. C has 3 O at 1.30 Å. O1 has 1 C at 1.30 Å and 3 Pb (1 at 2.61 and 2 at 2.80 Å). O2 has 1 C at 1.30 Å and 3 Pb (1 at 2.68, 1 at 2.74 and 1 at 2.76 Å). The shortest Pb–C distance is 3.11 Å.", "Formation energy: −1.391 eV per atom, from fcc Pb (space group Fm-3m), graphite (space group P6_3/mmc) and O₂ molecules.", "Magnetism: no moments survive from a start with parallel spins.", "Band gap (PBE): 3.35 eV, direct, at Γ. Spin–orbit coupling, which is left out, may narrow this gap. In our tests on 186 insulators with lead, pooled over methods from PBE and r²SCAN to hybrids and G₀W₀, it took 0.3 eV off the gap in the median, and up to 1.4."]}, "run_times": {"this_calculation": ["VASP, PBE single point (20 atoms, 24 k-points, spin-polarised, light settings): 97 s on 32 vCPUs (AMD EPYC).", "The learned potential PET-OMat, finite-difference Hessian to precondition DFT's relaxation, 2 runs (20 atoms): 10 s each on 4 vCPUs (AMD EPYC).", "VASP, PBE relaxation, 2 runs (20 atoms): 1.9 min (72 k-points, 2 steps) and 2.0 min (24 k-points, 4 steps) on 32 vCPUs (AMD EPYC).", "VASP, PBE single point with band energies (20 atoms, 36 k-points, bands at 84 k-points): 2.2 min on 32 vCPUs (AMD EPYC).", "Together these used 4.1 vCPU-hours."]}}